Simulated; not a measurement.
{"formula": "Ti6WRh5", "space_group": "Cmmm", "property": "plasma frequency and Fermi velocity", "method": {"name": "r²SCAN", "program": "The DFT code and BoltzTraP2 26.3.1", "known_error": "In our tests on 28 metals, its plasma frequencies missed the measured ones by 13% in the median and were mostly too high, most of all in the magnets Fe and FeSn, at 1.7 and 2.6 times the measured."}, "notes": ["BoltzTraP2 interpolated the bands from 3531 irreducible k-points. The sums over the Fermi surface are at 300 K, without spin–orbit coupling. The plasma frequency is Drude's, unscreened. All electrons are taken to have one mean free path λ, which isn't calculated. Correlations that make electrons heavier are left out."], "structure": {"cell": {"a": 4.346, "b": 13.044, "c": 6.286}, "sites": [["Ti", "4k", 0, 0, 0.2483], ["Ti", "8n", 0, 0.3344, 0.2497], ["W", "2b", 0.5, 0, 0], ["Rh", "2c", 0.5, 0, 0.5], ["Rh", "4i", 0, 0.1698, 0], ["Rh", "4j", 0, 0.1666, 0.5]], "relaxed_in": "r²SCAN", "starting_structure": "a calculated one from the Alexandria database"}, "values": {"plasma_frequency_eV": 4.03, "rms_fermi_velocity_1e5_m_per_s": 3.18, "resistivity_times_mean_free_path_1e-16_ohm_m2": 10.4, "lowest_plasma_frequency_eV": 3.58, "highest_plasma_frequency_eV": 4.79, "resistivity_times_mean_free_path_along_best_axis_1e-16_ohm_m2": 7.61, "resistivity_times_mean_free_path_along_worst_axis_1e-16_ohm_m2": 12.9}, "ground_state": {"method": "r²SCAN", "program": "dft", "energy_above_hull_meV_per_atom": 8, "magnetic_order": "none"}, "notes_on_the_results": {"notes": ["The plasma frequency is 4.79 eV along c, 3.62 along a and 3.58 along b, with a root mean square of 4.03. On their own k-mesh, these sums have 0.91 states per eV and atom at the Fermi level.", "The resistivity times λ is 7.61 × 10⁻¹⁶ Ω m² along c, 12.4 along a and 12.9 along b, with a harmonic mean of 10.4."]}, "run_times": {"this_property": ["r²SCAN single point with band energies, 13 runs (12 atoms, 270 k-points): from 12 s (bands at 88 k-points) to 32 s (bands at 882 k-points) on 16 vCPUs (AMD EPYC), summing to 5.0 min.", "BoltzTraP2, band interpolation and Boltzmann transport, 4 runs (12 atoms, 11 bands): from 5 s (88 irreducible k-points) to 13 s (1,296 irreducible k-points) on 4 vCPUs (AMD EPYC), summing to 29 s.", "BoltzTraP2, band interpolation and Boltzmann transport (12 atoms, 11 bands, 3,531 irreducible k-points): 37 s on 32 vCPUs (Intel Xeon).", "Together these used 1.7 vCPU-hours."]}}